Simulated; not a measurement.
{"material": "amorphous SiO₂/largely crystalline HfO₂ with an oxide layer of 50% In and 50% Sc", "family": "dipole layers between amorphous silica and largely crystalline hafnia", "design": {"dopant": "In", "codopant": "Sc", "share": 50}, "added_cations_1e14_per_cm2": {"In": 3.63, "Sc": 3.63}, "method": "Learned potentials made this structure. NEP89 quenched the two films, and PET-MAD relaxed them, and then, with every mass set to 25 u, melted the middle of the stack at 5000 K, held it at 3200 K for 4.5 ps, cooled it to 1400 K in 9 ps and then to 100 K, and relaxed it. r²SCAN at 500 eV (PAW, Γ point, dipole correction) then relaxed it for up to 12 steps, towards 0.12 eV/Å. Atoms tagged 0 stayed where the potentials put them, and those tagged 2 moved as one body. The undoped stacks' and crystalline oxides' values were calculated beforehand in the DFT code, with the same PAW files. A threshold shift is the vacuum step of a blank, which is the same stack with a layer of HfO₂, less this stack's.", "check_against_measurements": "This method missed its check: for six elements, differences between mean shifts were 0.32 V off, where 0.25 was allowed and predicting no change gives 0.44. That supports a large change's direction, and not its size. The other quantities are unchecked. No measured shift was compared for In. Measured with Sc alone, in other stacks: −0.05 V for a whole film of its oxide, with fixed charge taken out (Adachi et al., ECS Transactions 11(4), 157, 2007).", "limits": "There is no silicon channel, gate metal or fixed charge, and the layer was put at the interface by hand. The potentials have no explicit long-range electrostatics. PET-MAD's energies favour large dipoles more than r²SCAN's do, so it probably exaggerates differences between layers. The slab's free faces can set its gap. The melt's height is fixed by an assumed volume for each oxide, which the added thickness mostly repeats.", "note": "This is one small glass. Its step scatters from glass to glass by 0.6 to 1.2 V, depending on the layer, so only the mean of many is a prediction. A state's shares are as the DFT code divides it among the atoms, and another division would give other shares.", "zero_of_the_shifts": "The blank only adds HfO₂ to HfO₂, which should shift nothing, yet its vacuum step lies 0.26 ± 0.05 V from that of the stack with no layer, for an unknown cause. So the zero of these shifts is unsure by about that much, and those from the blank were mostly more negative than the measured ones. This layer's mean shift is negative from the blank and positive from the stack with no layer, so the calculation doesn't show which way it moves a threshold.", "threshold_shift_of_all_cells_V": {"mean": -0.08, "standard_error": 0.066, "cells": 127, "mean_from_the_stack_with_no_layer": 0.192}, "r2SCAN": {"vacuum_step_hafnia_less_silica_eV": -1.833, "slab_gap_eV": 3.749, "highest_filled_state_shares": {"Si": 0.03, "O": 0.95, "Hf": 0.0, "In": 0.01, "Sc": 0.0}, "lowest_empty_state_shares": {"Si": 0.01, "O": 0.53, "Hf": 0.21, "In": 0.2, "Sc": 0.04}, "threshold_shift_V": 0.306, "largest_force_left_eV_per_angstrom": 0.207, "dopants": {"In": {"effective_coordination_number": 4.59, "oxygen_bond_angstrom": 2.095, "share_of_its_oxygens_on_Si": 0.5, "share_of_its_oxygens_on_Hf": 0.56}, "Sc": {"effective_coordination_number": 5.06, "oxygen_bond_angstrom": 2.108, "share_of_its_oxygens_on_Si": 0.4, "share_of_its_oxygens_on_Hf": 0.6}}, "Si_O_Si_bridges": 40, "oxygens_on_one_Si": 16, "O_O_bonds": 0}, "structure_from_the_learned_potentials": {"cell_angstrom": [10.5, 10.5, 29.0], "elements": "Si O O O O O O O O O Si O Si O O Si Si Si O O O O Si O O O O O Si O O Si O O O Si Si O O O O O O O O Si O Si O O Si Si Si O Si Si Si Si O O Si O O Si O O O Si O O Si O O O Hf Hf Hf O O Hf Hf O O O O Hf O O O Hf O O Hf O O O Hf O O Hf Hf Hf O Hf O O O O Hf O Hf O O O Hf Hf O O O O Hf O Hf O Hf O O O O Hf O O O O O O O Hf O O O O Hf Hf O In Sc O O Sc In In Sc O O O O O In O O O O Sc", "tags": "10111111100010110000100100100100111111000100100010111111100011001100011121121111111122221112121212122121122122222111212221212212122211211121122211111111111111111111", "positions_angstrom": [[4.139, 6.049, 12.512], [1.604, 3.578, 8.725], [8.913, 1.705, 9.661], [1.794, 0.226, 12.858], [4.256, 7.649, 12.495], [8.206, 9.626, 9.802], [6.498, 0.768, 18.104], [4.395, 5.592, 10.946], [5.13, 9.881, 10.842], [5.848, 6.997, 9.088], [1.526, 3.075, 7.192], [8.261, 9.441, 5.461], [9.917, 4.582, 12.199], [1.726, 1.472, 7.126], [9.5, 8.664, 11.85], [7.65, 6.851, 15.435], [8.939, 3.014, 6.107], [4.393, 4.19, 7.134], [9.164, 0.213, 7.584], [5.529, 4.785, 6.075], [3.718, 8.694, 15.052], [5.599, 0.946, 6.289], [9.341, 0.075, 5.966], [8.701, 10.026, 14.223], [7.541, 5.536, 7.645], [2.897, 3.779, 6.528], [1.213, 7.721, 12.611], [0.413, 10.182, 5.704], [8.28, 0.438, 8.904], [0.866, 7.888, 9.999], [4.138, 5.215, 8.367], [7.196, 8.347, 6.093], [1.842, 2.434, 11.056], [6.993, 8.534, 11.841], [0.51, 0.114, 10.353], [1.087, 1.045, 11.594], [1.319, 9.408, 9.588], [2.61, 5.698, 13.05], [1.435, 9.415, 7.944], [3.192, 10.084, 6.056], [8.231, 4.339, 5.404], [5.081, 5.171, 13.486], [5.116, 2.912, 7.83], [6.744, 0.899, 8.619], [8.279, 7.05, 9.93], [7.1, 5.345, 6.085], [7.702, 2.66, 7.13], [7.386, 6.855, 8.589], [2.736, 9.87, 10.245], [7.171, 6.848, 5.405], [1.281, 3.807, 10.286], [4.454, 6.327, 9.505], [5.287, 8.97, 14.937], [8.492, 3.909, 12.647], [4.154, 9.334, 9.686], [8.286, 8.42, 10.862], [6.185, 9.919, 12.08], [1.708, 10.411, 6.688], [7.702, 8.119, 7.622], [9.097, 1.572, 5.315], [1.707, 5.071, 14.235], [0.428, 4.314, 13.465], [4.488, 10.1, 8.285], [6.295, 1.896, 7.428], [10.226, 3.773, 10.82], [10.269, 1.496, 12.478], [5.653, 8.899, 6.111], [4.717, 10.113, 6.676], [10.487, 3.394, 6.618], [1.622, 5.417, 10.631], [0.881, 6.831, 11.249], [3.671, 7.764, 9.49], [4.734, 5.927, 23.685], [0.934, 5.972, 15.371], [5.045, 6.117, 18.353], [6.173, 9.43, 22.158], [8.229, 3.982, 14.737], [1.074, 4.332, 17.753], [0.975, 5.953, 20.079], [7.86, 0.691, 19.479], [2.143, 7.547, 19.475], [0.351, 9.331, 15.344], [6.443, 2.398, 20.094], [6.446, 5.989, 20.076], [2.293, 5.929, 23.634], [0.923, 2.43, 22.153], [9.985, 9.429, 23.684], [5.058, 0.68, 21.867], [3.407, 5.647, 19.41], [5.06, 4.333, 15.29], [8.895, 9.312, 19.074], [10.307, 7.68, 21.87], [5.331, 9.497, 18.194], [5.06, 7.678, 21.871], [6.416, 7.796, 15.012], [10.309, 4.18, 21.869], [10.22, 9.414, 17.265], [2.293, 2.43, 23.626], [6.438, 7.662, 18.047], [8.839, 4.178, 23.262], [6.176, 2.429, 22.163], [7.645, 4.178, 19.512], [9.985, 5.929, 23.684], [7.825, 7.584, 19.491], [3.893, 0.282, 18.759], [5.059, 4.178, 21.87], [2.334, 0.677, 21.671], [4.447, 2.657, 16.383], [0.924, 5.93, 22.158], [2.293, 9.433, 23.631], [3.587, 4.177, 23.259], [7.544, 2.432, 23.64], [7.587, 4.175, 21.678], [0.756, 0.458, 18.018], [1.962, 4.216, 19.582], [10.35, 5.881, 17.067], [7.586, 0.684, 21.678], [1.03, 2.427, 20.103], [7.586, 7.679, 21.677], [4.734, 9.428, 23.682], [3.587, 0.677, 23.256], [8.764, 2.496, 18.921], [6.173, 5.928, 22.16], [3.905, 8.012, 18.58], [3.588, 7.678, 23.26], [7.543, 9.432, 23.631], [6.436, 9.445, 19.983], [2.337, 4.181, 21.672], [1.453, 9.378, 20.046], [8.838, 7.678, 23.261], [9.987, 2.428, 23.682], [10.307, 0.678, 21.866], [9.987, 6.14, 11.808], [9.282, 4.239, 16.466], [4.734, 2.426, 23.685], [3.083, 2.708, 18.72], [6.606, 2.929, 14.922], [2.091, 0.758, 19.482], [7.544, 5.93, 23.633], [8.992, 2.091, 15.006], [8.814, 5.842, 18.939], [2.336, 7.679, 21.676], [0.924, 9.429, 22.157], [8.839, 0.679, 23.261], [6.966, 5.376, 15.691], [8.475, 1.973, 11.565], [7.503, 0.655, 15.243], [2.8, 4.095, 14.933], [6.122, 4.25, 18.244], [9.817, 2.237, 17.016], [2.813, 8.912, 13.214], [2.429, 2.933, 16.599], [0.016, 0.698, 14.389], [8.655, 6.516, 14.194], [0.895, 1.89, 15.809], [4.417, 5.66, 16.602], [8.784, 7.36, 16.573], [6.944, 0.838, 12.157], [5.113, 2.324, 18.339], [8.834, 0.404, 16.905], [5.775, 9.921, 16.184], [5.54, 9.895, 13.598], [0.746, 7.627, 17.929], [9.773, 8.205, 13.7]]}, "structure_after_r2SCAN": {"cell_angstrom": [10.5, 10.5, 29.0], "elements": "Si O O O O O O O O O Si O Si O O Si Si Si O O O O Si O O O O O Si O O Si O O O Si Si O O O O O O O O Si O Si O O Si Si Si O Si Si Si Si O O Si O O Si O O O Si O O Si O O O Hf Hf Hf O O Hf Hf O O O O Hf O O O Hf O O Hf O O O Hf O O Hf Hf Hf O Hf O O O O Hf O Hf O O O Hf Hf O O O O Hf O Hf O Hf O O O O Hf O O O O O O O Hf O O O O Hf Hf O In Sc O O Sc In In Sc O O O O O In O O O O Sc", "tags": "10111111100010110000100100100100111111000100100010111111100011001100011121121111111122221112121212122121122122222111212221212212122211211121122211111111111111111111", "positions_angstrom": [[4.131, 5.979, 12.5], [1.604, 3.578, 8.725], [8.91, 1.717, 9.639], [1.73, 0.107, 12.804], [4.163, 7.567, 12.697], [8.22, 9.63, 9.821], [6.829, 0.475, 17.642], [4.39, 5.635, 10.92], [5.139, 9.799, 10.784], [5.848, 6.997, 9.088], [1.526, 3.075, 7.192], [8.261, 9.441, 5.461], [9.889, 4.502, 12.112], [1.726, 1.472, 7.126], [9.481, 8.627, 11.881], [7.726, 6.572, 15.296], [8.939, 3.014, 6.107], [4.393, 4.19, 7.134], [9.164, 0.213, 7.584], [5.529, 4.785, 6.075], [3.837, 8.46, 15.196], [5.599, 0.946, 6.289], [9.341, 0.075, 5.966], [8.797, 9.686, 14.476], [7.541, 5.536, 7.645], [2.897, 3.779, 6.528], [1.233, 7.548, 12.556], [0.413, 10.182, 5.704], [8.28, 0.438, 8.904], [0.85, 7.842, 9.971], [4.138, 5.215, 8.367], [7.196, 8.347, 6.093], [1.808, 2.37, 11.053], [6.973, 8.402, 11.783], [0.462, 0.058, 10.306], [1.053, 0.963, 11.552], [1.306, 9.368, 9.572], [2.634, 5.491, 12.984], [1.435, 9.415, 7.944], [3.192, 10.084, 6.056], [8.231, 4.339, 5.404], [5.129, 5.04, 13.353], [5.116, 2.912, 7.83], [6.744, 0.899, 8.619], [8.316, 7.036, 9.902], [7.1, 5.345, 6.085], [7.702, 2.66, 7.13], [7.386, 6.855, 8.589], [2.712, 9.86, 10.219], [7.171, 6.848, 5.405], [1.276, 3.743, 10.274], [4.446, 6.341, 9.476], [5.367, 8.658, 14.735], [8.469, 3.806, 12.532], [4.119, 9.317, 9.657], [8.295, 8.394, 10.844], [6.159, 9.786, 12.031], [1.708, 10.411, 6.688], [7.702, 8.119, 7.622], [9.097, 1.572, 5.315], [1.762, 4.768, 14.112], [0.415, 4.138, 13.344], [4.488, 10.1, 8.285], [6.295, 1.896, 7.428], [10.207, 3.744, 10.718], [10.203, 1.396, 12.406], [5.653, 8.899, 6.111], [4.717, 10.113, 6.676], [10.487, 3.394, 6.618], [1.636, 5.35, 10.603], [0.89, 6.736, 11.171], [3.637, 7.753, 9.436], [5.001, 5.523, 23.345], [1.071, 5.65, 15.291], [5.242, 5.722, 18.054], [6.44, 9.026, 21.818], [8.275, 3.782, 14.614], [1.121, 3.814, 17.49], [1.187, 5.553, 19.706], [8.213, 0.322, 19.027], [2.377, 7.169, 19.172], [0.683, 8.985, 14.971], [6.683, 2.003, 19.742], [6.67, 5.61, 19.751], [2.559, 5.525, 23.294], [1.19, 2.026, 21.813], [10.252, 9.025, 23.345], [5.325, 0.276, 21.527], [3.618, 5.263, 19.126], [5.094, 4.015, 15.027], [9.215, 8.886, 18.787], [10.574, 7.276, 21.53], [5.545, 9.094, 17.914], [5.326, 7.274, 21.532], [6.526, 7.501, 14.736], [10.575, 3.776, 21.529], [10.549, 9.072, 16.954], [2.559, 2.026, 23.286], [6.638, 7.267, 17.716], [9.106, 3.774, 22.922], [6.443, 2.025, 21.823], [7.834, 3.817, 19.208], [10.252, 5.525, 23.345], [8.052, 7.248, 19.155], [4.281, -0.02, 18.605], [5.325, 3.774, 21.531], [2.601, 0.273, 21.331], [4.627, 2.202, 16.052], [1.191, 5.526, 21.819], [2.56, 9.029, 23.292], [3.853, 3.773, 22.919], [7.81, 2.028, 23.301], [7.853, 3.771, 21.338], [1.377, -0.142, 17.585], [2.182, 3.803, 19.241], [10.504, 5.538, 17.003], [7.853, 0.281, 21.338], [1.284, 1.987, 19.761], [7.852, 7.275, 21.337], [5.0, 9.024, 23.342], [3.853, 0.274, 22.917], [9.038, 2.226, 18.722], [6.44, 5.524, 21.821], [4.144, 7.654, 18.329], [3.854, 7.274, 22.92], [7.81, 9.029, 23.292], [6.741, 9.095, 19.607], [2.603, 3.777, 21.333], [1.703, 8.988, 19.759], [9.105, 7.275, 22.921], [10.254, 2.024, 23.342], [10.574, 0.275, 21.527], [9.977, 6.077, 11.762], [9.307, 4.045, 16.354], [5.001, 2.023, 23.345], [3.305, 2.331, 18.373], [6.662, 2.746, 14.642], [2.406, 0.351, 19.175], [7.81, 5.526, 23.294], [9.011, 1.862, 15.012], [9.048, 5.502, 18.7], [2.603, 7.275, 21.336], [1.19, 9.025, 21.817], [9.106, 0.275, 22.922], [6.992, 5.135, 15.601], [8.385, 1.897, 11.524], [7.628, 0.374, 15.472], [2.849, 3.695, 14.681], [6.296, 3.866, 17.939], [10.032, 2.181, 16.834], [2.61, 8.743, 13.55], [2.628, 2.357, 16.257], [-0.019, 0.444, 14.194], [8.718, 6.128, 14.069], [0.964, 1.53, 15.574], [4.409, 5.24, 16.406], [8.947, 7.092, 16.359], [6.991, 0.648, 12.18], [5.342, 1.94, 18.022], [9.238, 0.204, 17.039], [5.992, 9.546, 15.981], [5.45, 9.706, 13.496], [0.97, 7.312, 17.654], [9.852, 7.847, 13.597]]}, "run_times": ["melt and quench of 2 cells with the learned potential PET-MAD, 64 runs (164 atoms): 2,557 to 7,213 s each on 4 vCPUs (AMD EPYC, Intel Xeon).", "r²SCAN relaxation, 128 runs (164 atoms): 101 to 719 s each on 16 vCPUs (AMD EPYC, Intel Xeon).", "HSE06 single point, 4 runs (164 atoms): 594 to 761 s each on 16 vCPUs (AMD EPYC, Intel Xeon)."]}